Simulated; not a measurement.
{"kind": "a ferroelectric domain wall in a random alloy", "material": "Zn₀.₉₁₇Be₀.₀₈₃O", "phase": "wurtzite (P6₃mc), whose non-polar parent has flat hexagonal layers. That phase is assumed, and needn't be the stable one, nor switch in practice", "condition": "on its own relaxed lattice", "wall": "180° wall on (11-20), the armchair inversion boundary", "method": "Plane-wave PAW DFT at 0 K, with no applied field and no zero-point energy, in the DFT code, whose builds are named with the runs below. The main method is r²SCAN+rVV10, on whose forces the structures were relaxed. The periodic cell has 240 sites and two walls, and is 24 Å long. It holds one random arrangement (number 1), with the guests spread evenly over the planes, and its lattice is the single domain's, relaxed in the host's shape. The wall's energy is the mean of four walls, from two cells in which the domains have changed places, so that the alloy's local preference for either domain cancels. One wall was then put at four places, 1.6 Å apart, which climbing elastic bands join, with the wall held flat, so that all the rows of atoms in one plane reverse together. A wall that moves row by row meets lower barriers. The learned potential PET-MAD proposed starts and steps. It relaxed 6 shaken copies of each single domain, 11 of each place of the wall and several starting paths for each band, and DFT tried the lowest. A copy of a single domain in which a row had reversed wasn't counted, though in a rich alloy one can be lower. The values in r²SCAN, PBEsol, LDA and HSE06 are single points on the main method's structures, stretched as each one's lattice of the pure host is, which tend to agree better than separate relaxations would. In a rich alloy the pure host's stretch leaves the other methods under stress. The DFT code's energies are on a shifted 2×2×1 k-mesh, at a cutoff of 540 eV (510 in HSE06). Its search for lower electronic states was on for each of those points, which were closed shells, without spin.", "numerical_checks": "One arrangement in a small cell is only a sample. Along one series of AlScN the wall's energy strayed from a smooth trend by up to about 20%. Barriers hold only for the cell that is named, since in AlN eight lone defects' effects on one changed by 100% of their mean size, on average, in a cell of twice the area.", "series": ["The 180° wall on (11-20), the armchair inversion boundary, in ZnO alloyed with Be, in arrangement 1, changing the share of its Zn that is replaced", "The 180° wall on (11-20), the armchair inversion boundary, in ZnO with about 8% of its Zn replaced, in arrangement 1, changing the guests"], "lab_check": "No measured barrier or binding energy was found, nor any directly measured wall energy, so those are unchecked. The main method met five of six marks on walls' structure and gap, which were set beforehand. At GaN's (10-10) wall one domain's Ga layers lie 7.5 pm along c from the other's N layers, against a measured 8 ± 1 (7% less), and the wall expands by 4.7 pm, against 0 ± 4, which is the miss (1.7% of the planes' spacing; Labat et al., doi:10.1021/acsnano.5b03857). That plane is lower than (11-20), as is seen. The gap there is unchanged within 0.4%, where luminescence suggests a fall of 0.55% (arXiv:1607.04036). That met its mark only barely, so small changes of a gap shouldn't be trusted. In GaN with 31% Sc, the steps between facing columns are 2% larger for the metals, and 15% smaller for N, than those imaged in a film that its authors modelled at that share (arXiv:2312.08645).", "wall_energy_mJ_per_m2": {"r²SCAN+rVV10": 218, "r²SCAN": 198, "PBEsol": 193, "LDA": 223, "HSE06": 174}, "mean_barrier_of_the_three_steps_in_both_directions_mJ_per_m2": {"r²SCAN+rVV10": 137, "r²SCAN": 135, "PBEsol": 137, "LDA": 153, "HSE06": 134}, "agreement": "The methods agree on the sign of the wall's energy, and span 22% of the largest value. The methods agree on the sign of the mean barrier to one step of the wall, and span 12% of the largest value.", "frame": "The wall lies in the xy plane, with the domain A above it and B below, and a step moves it upwards, so that B grows. From the non-polar parent, A's cations are shifted against its anions towards +x, and B's towards −x, and at a 90° wall both towards +z as well. A row is a line of atoms along x.", "steps": [{"band": 1, "cations_in_the_rows_that_reverse": {"Zn": 8}, "barrier_upwards_and_downwards_eV": {"r²SCAN+rVV10": [0.809, 0.834], "r²SCAN": [0.815, 0.838], "PBEsol": [0.807, 0.829], "LDA": [0.874, 0.898], "HSE06": [0.836, 0.853]}}, {"band": 2, "cations_in_the_rows_that_reverse": {"Zn": 7, "Be": 1}, "barrier_upwards_and_downwards_eV": {"r²SCAN+rVV10": [1.058, 1.089], "r²SCAN": [1.033, 1.08], "PBEsol": [1.066, 1.101], "LDA": [1.162, 1.192], "HSE06": [1.008, 1.089]}}, {"band": 3, "cations_in_the_rows_that_reverse": {"Zn": 7, "Be": 1}, "barrier_upwards_and_downwards_eV": {"r²SCAN+rVV10": [1.06, 0.93], "r²SCAN": [1.046, 0.913], "PBEsol": [1.07, 0.951], "LDA": [1.161, 1.04], "HSE06": [1.051, 0.897]}}], "in_r²SCAN+rVV10": {"lattice_Å": {"a": 3.176, "c": 5.131}, "shift_between_the_domains_as_a_share_of_the_pure_host's": 0.998, "wall's_area_in_the_cell_Å2": 112.9, "pure_host's_wall_energy_mJ_per_m2": 213, "bonds_and_charges": {"about": "An ion's neighbours are the counter-ions within 1.27 times the mean of its three shortest bonds.", "in_a_single_domain": {"Zn": {"ions_by_number_of_neighbours": {"4": 110}, "shortest_mean_longest_bond_Å": [1.936, 1.965, 2.016], "least_and_most_Bader_charge": [1.28, 1.3]}, "O": {"least_and_most_Bader_charge": [-1.51, -1.29]}, "Be": {"ions_by_number_of_neighbours": {"4": 10}, "shortest_mean_longest_bond_Å": [1.655, 1.694, 1.759], "least_and_most_Bader_charge": [1.76, 1.77]}}, "within_2.9_Å_of_the_walls": {"Zn": {"ions_by_number_of_neighbours": {"4": 59}, "shortest_mean_longest_bond_Å": [1.912, 1.964, 2.061], "least_and_most_Bader_charge": [1.28, 1.3]}, "O": {"least_and_most_Bader_charge": [-1.51, -1.29]}, "Be": {"ions_by_number_of_neighbours": {"4": 5}, "shortest_mean_longest_bond_Å": [1.644, 1.69, 1.748], "least_and_most_Bader_charge": [1.76, 1.77]}}}}, "gap_on_the_k-mesh,_which_misses_Γ,_in_a_single_domain_and_with_the_walls_eV": {"r²SCAN+rVV10": [2.11, 2.13], "HSE06": [3.35, 3.38]}, "structure_in_r²SCAN+rVV10": {"about": "The atoms within 2.9 Å of the plane where the domains were joined, in Å.", "cell": [[10.261, 0.0, 0.0], [0.0, 11.002, 0.0], [-0.005, 2.818, 23.97]], "atoms": ["Zn -0.409 4.505 -2.414", "Zn 2.273 6.308 -2.449", "O 0.299 6.327 -2.496", "O 3.009 4.495 -2.432", "Zn -0.430 9.978 -2.493", "Zn 2.100 0.816 -2.371", "O 0.130 0.848 -2.366", "O 2.746 9.981 -2.414", "Be 4.672 4.537 -2.449", "Zn 7.131 6.297 -2.397", "O 5.152 6.212 -2.592", "O 7.913 4.500 -2.370", "Zn 4.708 9.921 -2.382", "Zn 7.273 0.807 -2.311", "O 5.312 0.780 -2.357", "O 7.868 9.964 -2.429", "Zn -0.512 1.758 -0.770", "Zn 2.276 3.583 -0.883", "O 0.239 3.532 -0.862", "O 2.796 1.737 -0.825", "Zn -0.418 7.235 -0.923", "Zn 2.134 9.066 -0.818", "O 0.115 9.089 -0.846", "O 2.764 7.259 -0.838", "Zn 4.807 1.855 -0.807", "Zn 7.252 3.522 -0.852", "O 5.219 3.764 -1.064", "O 7.699 1.648 -0.588", "Zn 4.786 7.223 -0.906", "Zn 7.356 9.133 -0.749", "O 5.327 9.083 -0.736", "O 7.805 7.250 -0.814", "Zn 0.113 10.076 0.842", "Zn 2.850 0.839 0.890", "O -0.681 0.837 0.949", "O 2.150 10.056 0.862", "Zn 0.266 4.492 0.844", "Zn 2.796 6.342 0.873", "O -0.334 6.316 0.799", "O 2.297 4.482 0.852", "Zn 5.394 10.162 0.916", "Be 7.889 0.843 0.896", "O 4.849 1.024 1.009", "O 7.416 10.249 0.885", "Zn 5.288 4.473 0.798", "Zn 7.911 6.306 0.918", "O 4.823 6.342 0.869", "O 7.295 4.499 0.819", "Zn 0.175 7.240 2.431", "Zn 2.823 9.089 2.407", "O -0.370 9.100 2.440", "O 2.144 7.265 2.438", "Zn 0.210 1.756 2.416", "Zn 2.942 3.541 2.429", "O -0.432 3.588 2.401", "O 2.143 1.769 2.422", "Zn 5.469 7.257 2.461", "Zn 7.933 9.103 2.428", "O 4.796 9.102 2.455", "O 7.441 7.182 2.613", "Be 5.471 1.759 2.342", "Zn 7.865 3.544 2.398", "O 4.929 3.368 2.403", "O 7.177 1.676 2.213"]}, "run_times": ["r²SCAN+rVV10 relaxation of the unit cell, with starts or steps proposed by the learned potential PET-MAD, and its Berry phases (4 atoms): 22 s on 8 vCPUs (AMD EPYC).", "r²SCAN+rVV10 relaxations and elastic bands of a clean wall in the DFT code, with starts or steps proposed by the learned potential PET-MAD (60 atoms): 844 s on 8 vCPUs (AMD EPYC).", "r²SCAN+rVV10 single points, with a search for lower electronic states (60 atoms): 84 s on 8 vCPUs (AMD EPYC).", "r²SCAN+rVV10 relaxations of the alloy's two single domains, in the DFT code, with starts or steps proposed by the learned potential PET-MAD (240 atoms): 737 s on 16 vCPUs (Intel Xeon).", "r²SCAN+rVV10 relaxations of the alloy with the wall at one place, in the DFT code, with starts or steps proposed by the learned potential PET-MAD, 5 runs (240 atoms): 156 to 448 s each on 16 vCPUs (AMD EPYC, Intel Xeon).", "r²SCAN+rVV10 elastic bands of one step of the wall, in the DFT code, with starts or steps proposed by the learned potential PET-MAD, 3 runs (240 atoms): 1,362 to 4,560 s each on 16 vCPUs (AMD EPYC, Intel Xeon).", "r²SCAN+rVV10 single points, with a search for lower electronic states (240 atoms): 1,609 s on 16 vCPUs (AMD EPYC).", "r²SCAN relaxation of the unit cell, with starts or steps proposed by the learned potential PET-MAD, and its Berry phases (4 atoms): 23 s on 8 vCPUs (AMD EPYC).", "r²SCAN single points, with a search for lower electronic states (240 atoms): 740 s on 16 vCPUs (Intel Xeon).", "PBEsol relaxation of the unit cell, with starts or steps proposed by the learned potential PET-MAD, and its Berry phases (4 atoms): 19 s on 8 vCPUs (AMD EPYC).", "PBEsol single points, with a search for lower electronic states (240 atoms): 805 s on 16 vCPUs (Intel Xeon).", "LDA relaxation of the unit cell, with starts or steps proposed by the learned potential PET-MAD, and its Berry phases (4 atoms): 22 s on 8 vCPUs (AMD EPYC).", "LDA single points, with a search for lower electronic states (240 atoms): 615 s on 16 vCPUs (AMD EPYC).", "HSE06 relaxation of the unit cell, with starts or steps proposed by the learned potential PET-MAD (4 atoms): 25 s on 8 vCPUs (AMD EPYC).", "HSE06 single points, with a search for lower electronic states (240 atoms): 12,372 s on 32 vCPUs (Intel Xeon)."]}